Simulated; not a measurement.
{"title": "Ligand's removal by adsorbed hydrogen, on bare Mo(110): first MeOH dissociates at a bond to H; and in this step the two parts join again and leave", "sort": "ligand's removal by adsorbed hydrogen", "process": "Steps of this sort occur in the reducing step of a metal's deposition. These molecules and this surface are one of many combinations that were calculated for comparison, and need not be a working process.", "equation": "OMe* + H* → MeOH", "notation": "A star marks what is bound to the surface.", "surface": "bare Mo(110), carrying the product of MeOH → OMe* + H*", "molecules": ["MeOH, methanol"], "series": [{"series": "on several surfaces: first MeOH dissociates at a bond to H; and in this step the two parts join again and leave", "what_changes": "the surface", "here": "bare Mo(110)"}, {"series": "on bare Mo(110): first HL dissociates at a bond to H; and in this step the two parts join again and leave", "what_changes": "the ligand L", "here": "OMe"}], "method": {"slab": "The slab was cut from the bulk crystal, with 4 atomic layers. The lowest 2 are held at the bulk's places. The cell has r²SCAN+rVV10's own lattice constants. For this record DFT relaxed all but the 32 held atoms of the slab's 70 (Mo₆₄CH₄O), in a periodic cell of 10.89 by 10.89 Å at 109° (1.12 nm²) that is 22.5 Å high.", "dft": "Plane-wave PAW DFT in our DFT code, with a cutoff of 540 eV (around which the plane waves fade out), a 3×3 mesh of k-points centred on Γ, Gaussian smearing of 0.2 eV and a dipole correction. Each gas is one molecule in a box, at the same cutoff. Structures were converged on r²SCAN+rVV10's own forces, to 0.03 eV/Å unless a doubt says otherwise, by our optimiser, in which a learned potential only chooses the next point. Each energy is then a single point with a search for lower electronic states, magnetic ones included. The values in rev-vdW-DF2 and RPBE are such single points on r²SCAN+rVV10's structures, and not those methods' own minima or saddles. RPBE has no dispersion term, so can put a state that dispersion binds, as it does a large adsorbed molecule, far too high.", "search": "Paths were searched with the potential PET-MAD (PET-MAD-S 1.6, learned from r²SCAN without spin), with D3(BJ) added. From 1 choice of reacting atoms it relaxed 194 poses with the bonds half made, tried to climb from 6 of them to saddles, and drove the bonds from 20 other starts, and found 23 paths, repeats included. A second learned potential made 121 further searches for saddles. The path that is given began as the second potential's proposal. 6 of the lowest paths were then tried in DFT. The record gives one that runs downhill from the gas if there is one, and otherwise the lowest, preferring those without side reactions. Each saddle has a negative curvature in DFT, and was followed down on both sides. A lower path, or another reaction altogether, may exist.", "zero_point_terms": "They are harmonic, from the vibrations of 11 atoms at and around the reacting bonds, with all the others held. Each is for r²SCAN+rVV10's own states, and needn't suit a method whose value is between others.", "warnings": "The optimiser's points go through the program's interface for dynamics, which can warn of a trajectory's energy whenever the search jumps to an unrelated structure. A real change of electronic state at a given structure shows against its single point, and is then listed as a doubt."}, "known_errors": ["Too few measurements were found to check this sort of step. Against the barrier to H₂'s desorption from Cu(111), derived from experiments, r²SCAN+rVV10 was 0.10 eV too high (11% of its size). On the same structures the error was 0.01 eV (1%) in rev-vdW-DF2, 0.01 eV (1%) in RPBE.", "In 97 random steps of this kind, searched with one potential, a second search with twice the tries found a path more than 0.1 eV lower, or one with no barrier, in 16, where barriers averaged 0.9 eV. Three slower ones hadn't ended, and neither search can find a mechanism that wasn't among its routes.", "On our structures, mostly of non-metals, VASP's single points repeated 133 of r²SCAN+rVV10's barriers to 0.008 eV on average (1% of their mean size), and 159 reaction energies to 0.012 eV (1%). A finer k-mesh moved such values by under 0.01 eV on average (under 1%), and by 0.17 eV at most.", "Energies are electronic ones, extrapolated to no smearing, with no zero-point, thermal or entropy terms and no spin–orbit coupling. They hold for this slab and coverage, and the slab's size wasn't varied for this case."], "reacting_bonds": {"site_and_mechanism": "from neighbouring sites", "bonds_to_form": ["H70–O66"], "bonds_free_to_break_or_stay": ["H70–Mo51", "H70–Mo52", "H70–Mo63", "O66–Mo52", "O66–Mo53", "O66–Mo56"]}, "outcome": "One saddle was found on the path. The path's largest rise is from the surface before the step to the products apart.", "values": [{"quantity": "barrier", "definition": "The energy of the saddle less that of the surface before the step.", "eV": {"r²SCAN+rVV10": 1.95, "rev-vdW-DF2": 1.82, "RPBE": 1.69}, "agreement": "The slab's 2 methods with dispersion span 0.13 eV, or 7% of r²SCAN+rVV10's value.", "zero_point_term_to_add_eV": {"r²SCAN+rVV10": -0.06}}, {"quantity": "reverse barrier", "definition": "The energy of the saddle less that of the path's end.", "eV": {"r²SCAN+rVV10": 0.24, "rev-vdW-DF2": 0.22, "RPBE": 0.28}, "agreement": "The slab's 2 methods with dispersion span 0.02 eV, or 8% of r²SCAN+rVV10's value.", "zero_point_term_to_add_eV": {"r²SCAN+rVV10": -0.19}}, {"quantity": "largest rise", "definition": "Each method's own largest rise from one state to a later one, between the reactants and the products, among the states that it calculated. In r²SCAN+rVV10 it's from the surface before the step to the products apart.", "eV": {"r²SCAN+rVV10": 2.67, "rev-vdW-DF2": 2.42, "RPBE": 1.69}, "agreement": "The slab's 2 methods with dispersion span 0.25 eV, or 9% of r²SCAN+rVV10's value.", "zero_point_term_to_add_eV": {"r²SCAN+rVV10": 0.07}}, {"quantity": "reaction energy", "definition": "The energy of the products apart less that of the surface before the step. It's negative where the step releases energy. The surface after was relaxed from this path's end, and may not be in its lowest form.", "eV": {"r²SCAN+rVV10": 2.67, "rev-vdW-DF2": 2.42, "RPBE": 1.55}, "agreement": "The slab's 2 methods with dispersion agree on the sign, and span 0.25 eV, or 9% of r²SCAN+rVV10's value. RPBE, without dispersion, has the same sign as r²SCAN+rVV10.", "zero_point_term_to_add_eV": {"r²SCAN+rVV10": 0.07}}, {"quantity": "reaction energy before anything leaves", "definition": "The energy of the path's end less that of the surface before the step.", "eV": {"r²SCAN+rVV10": 1.71, "rev-vdW-DF2": 1.6, "RPBE": 1.41}, "agreement": "The slab's 2 methods with dispersion agree on the sign, and span 0.11 eV, or 6% of r²SCAN+rVV10's value. RPBE, without dispersion, has the same sign as r²SCAN+rVV10.", "zero_point_term_to_add_eV": {"r²SCAN+rVV10": 0.13}}, {"quantity": "desorption energy of what leaves", "definition": "The energy of the products apart less that of the path's end. It includes the surface's relaxation afterwards, and no barrier to it was searched for.", "eV": {"r²SCAN+rVV10": 0.96, "rev-vdW-DF2": 0.82, "RPBE": 0.14}, "agreement": "The slab's 2 methods with dispersion agree on the sign, and span 0.14 eV, or 15% of r²SCAN+rVV10's value. RPBE, without dispersion, has the same sign as r²SCAN+rVV10.", "zero_point_term_to_add_eV": {"r²SCAN+rVV10": -0.05}}], "rate_constants": {"about": "log₁₀ of rates in s⁻¹ over one saddle at one site, by harmonic transition-state theory. Each takes its method's energies, and r²SCAN+rVV10's quantum vibrations of the atoms that the zero-point terms cover, with those under 50 cm⁻¹ raised to that. The spread is that of the methods with dispersion. It isn't the whole error, since tunnelling, other paths, anharmonic motion and the other atoms' entropy are left out. None is given where a barrier is too low for the theory, or from a molecule that the method binds by under 3kT. They haven't been checked against measurements, and aren't rates of growth or etching.", "tables": [{"of": "From the surface before the step over the saddle. The products lie above this saddle, so the whole step can be far slower.", "rates": [{"celsius": 100, "log10_per_second": {"r²SCAN+rVV10": -12.4, "rev-vdW-DF2": -10.7, "RPBE": -8.9}, "spread_in_decades": 1.7}, {"celsius": 200, "log10_per_second": {"r²SCAN+rVV10": -6.9, "rev-vdW-DF2": -5.5, "RPBE": -4.1}, "spread_in_decades": 1.4}, {"celsius": 300, "log10_per_second": {"r²SCAN+rVV10": -3.3, "rev-vdW-DF2": -2.2, "RPBE": -1.0}, "spread_in_decades": 1.1}, {"celsius": 400, "log10_per_second": {"r²SCAN+rVV10": -0.8, "rev-vdW-DF2": 0.2, "RPBE": 1.2}, "spread_in_decades": 1.0}]}, {"of": "Backwards from the path's end over the saddle. The molecule can desorb instead, so this doesn't rank gases by how readily they react.", "rates": [{"celsius": 100, "log10_per_second": {"r²SCAN+rVV10": 11.9, "rev-vdW-DF2": null, "RPBE": null}}]}]}, "notes": ["A separate search over sites and conformers found no product of this equation alone that lies more than 0.05 eV below this path's."], "states": {"about": "All of these are r²SCAN+rVV10's, unless a key names another method. An atom's number is its place in the cell, and a bonded neighbour is any atom within about 1.3 times the sum of the covalent radii, which at a saddle can be a mere contact. Energies count from the surface before the step, with any arriving gas far away. An imaginary wavenumber is from DFT's curvature along a direction that the optimiser's model gave, so its size is a lower limit. Stiff vibrations are the harmonic ones above 1300 cm⁻¹, of the atoms around the reacting bonds alone. Where a molecule has no bound empty level, its LUMO is a state of its box. A d band's centre is taken from 10 eV below the Fermi level to 5 eV above. The dipole is the whole cell's, and is positive where its positive end is on top.", "in_order": [{"state": "the surface before the step", "is": "a minimum", "energy_eV": 0.0, "lengths_Å": {"H70–O66": 3.15, "H70–Mo51": 1.93, "H70–Mo52": 2.02, "H70–Mo63": 2.04, "O66–Mo52": 2.22, "O66–Mo53": 2.2, "O66–Mo56": 2.12}, "stiff_vibrations_per_cm": [1454, 1476, 1477, 3010, 3098, 3100], "bonded_neighbours_Å": {"Mo51": "H70 1.93, 10 Mo at 2.64 to 3.15", "Mo52": "H70 2.02, O66 2.22, 10 Mo at 2.67 to 3.16", "Mo53": "O66 2.20, 10 Mo at 2.66 to 3.17", "Mo56": "O66 2.12, 10 Mo at 2.63 to 3.16", "Mo63": "H70 2.04, 10 Mo at 2.65 to 3.17", "O66": "C65 1.44, Mo56 2.12, Mo53 2.20, Mo52 2.22", "H70": "Mo51 1.93, Mo52 2.02, Mo63 2.04"}, "bader_charges_e": {"Mo51": 0.12, "Mo52": 0.32, "Mo53": 0.17, "Mo56": 0.21, "Mo63": 0.09, "O66": -1.22, "H70": -0.5}, "work_function_eV": 4.25, "d_band_centres_from_the_fermi_level_eV": {"Mo51": -0.44, "Mo52": -0.51, "Mo53": -0.41, "Mo56": -0.36, "Mo63": -0.45}, "dipole_e_Å": 0.37}, {"state": "the path's start", "is": "a minimum", "energy_eV": 0.02, "lengths_Å": {"H70–O66": 2.77, "H70–Mo51": 2.04, "H70–Mo52": 3.19, "H70–Mo63": 4.39, "O66–Mo52": 2.21, "O66–Mo53": 2.2, "O66–Mo56": 2.13}, "other_bonds_since_the_reactants": "Mo55–H70 and Mo56–H70 formed"}, {"state": "the saddle", "is": "a saddle", "energy_eV": 1.95, "lengths_Å": {"H70–O66": 1.18, "H70–Mo51": 2.26, "H70–Mo52": 2.85, "H70–Mo63": 4.27, "O66–Mo52": 2.24, "O66–Mo53": 3.56, "O66–Mo56": 2.3}, "angles_deg": {"Mo51–H70–O66": 110, "Mo52–H70–O66": 48, "Mo63–H70–O66": 80, "Mo52–O66–H70": 109, "Mo53–O66–H70": 119, "Mo56–O66–H70": 68}, "imaginary_wavenumber_per_cm": 1143, "stiff_vibrations_per_cm": [1323, 1450, 1469, 1484, 3023, 3112, 3121], "bonded_neighbours_Å": {"Mo51": "10 Mo at 2.60 to 3.21", "Mo52": "O66 2.24, 10 Mo at 2.66 to 3.18", "Mo53": "10 Mo at 2.61 to 3.16", "Mo56": "H70 2.16, O66 2.30, 10 Mo at 2.66 to 3.21", "Mo63": "10 Mo at 2.64 to 3.18", "O66": "H70 1.18, C65 1.45, Mo52 2.24, Mo56 2.30", "H70": "O66 1.18, Mo56 2.16"}, "bader_charges_e": {"Mo51": -0.03, "Mo52": 0.17, "Mo53": -0.08, "Mo56": 0.12, "Mo63": -0.08, "O66": -1.17, "H70": 0.21}, "work_function_eV": 4.19, "dipole_e_Å": 0.41}, {"state": "the path's end", "is": "a minimum", "energy_eV": 1.71, "lengths_Å": {"H70–O66": 0.98, "H70–Mo51": 2.91, "H70–Mo52": 2.89, "H70–Mo63": 4.33, "O66–Mo52": 2.4, "O66–Mo53": 3.4, "O66–Mo56": 2.37}, "stiff_vibrations_per_cm": [1442, 1469, 1480, 3032, 3121, 3138, 3532], "bonded_neighbours_Å": {"Mo51": "10 Mo at 2.58 to 3.18", "Mo52": "O66 2.40, 10 Mo at 2.67 to 3.17", "Mo53": "10 Mo at 2.59 to 3.16", "Mo56": "O66 2.37, 10 Mo at 2.67 to 3.18", "Mo63": "10 Mo at 2.65 to 3.17", "O66": "H70 0.98, C65 1.46, Mo56 2.37, Mo52 2.40", "H70": "O66 0.98"}, "bader_charges_e": {"Mo51": -0.13, "Mo52": 0.08, "Mo53": -0.08, "Mo56": 0.08, "Mo63": -0.08, "O66": -1.2, "H70": 0.59}, "work_function_eV": 3.93, "dipole_e_Å": 0.57}, {"state": "the surface after the step", "is": "a minimum", "bonded_neighbours_Å": {"Mo51": "10 Mo at 2.65 to 3.15", "Mo52": "10 Mo at 2.65 to 3.14", "Mo53": "10 Mo at 2.65 to 3.14", "Mo56": "10 Mo at 2.65 to 3.14", "Mo63": "10 Mo at 2.65 to 3.14"}, "bader_charges_e": {"Mo51": -0.07, "Mo52": -0.07, "Mo53": -0.07, "Mo56": -0.07, "Mo63": -0.07}, "work_function_eV": 4.74, "dipole_e_Å": 0.08}, {"state": "the leaving gas", "is": "a molecule of CH₄O", "lengths_Å": {"H70–O66": 0.96}, "stiff_vibrations_per_cm": [1376, 1474, 1495, 1508, 2990, 3036, 3114, 3831], "bonded_neighbours_Å": {"O66": "H70 0.96, C65 1.42", "H70": "O66 0.96"}, "bader_charges_e": {"O66": -1.11, "H70": 0.56}, "homo_lumo_gap_eV": {"r²SCAN+rVV10": 6.43}}]}, "structures": {"about": "Positions in Å of the reacting groups and the atoms that hold them, with the vacuum along +z. The slab is periodic in its plane, so two bonded atoms may be printed a cell apart. The minima and saddles are r²SCAN+rVV10's.", "the path's start": "Mo51 5.43 0.00 12.59; Mo52 4.48 2.63 12.63; Mo53 6.32 5.13 12.64; Mo55 8.18 -0.01 12.60; Mo56 7.32 2.53 12.64; Mo63 2.73 0.02 12.59; C65 6.02 3.42 15.46; O66 5.99 3.45 14.02; H67 5.83 2.39 15.79; H68 7.00 3.74 15.80; H69 5.25 4.08 15.83; H70 6.89 0.85 13.73", "the saddle": "Mo51 5.44 -0.07 12.56; Mo52 4.51 2.61 12.66; Mo53 6.36 5.17 12.56; Mo55 8.14 0.00 12.62; Mo56 7.29 2.55 12.60; Mo63 2.71 -0.01 12.59; C65 5.95 2.65 15.73; O66 5.88 2.15 14.37; H67 5.10 2.27 16.29; H68 6.89 2.33 16.17; H69 5.91 3.74 15.68; H70 6.52 1.19 14.10", "the path's end": "Mo51 5.43 -0.05 12.54; Mo52 4.52 2.61 12.64; Mo53 6.36 5.18 12.54; Mo55 8.16 -0.01 12.59; Mo56 7.27 2.53 12.63; Mo63 2.72 0.00 12.60; C65 5.93 3.40 15.74; O66 5.93 2.50 14.59; H67 5.11 3.13 16.40; H68 6.90 3.33 16.24; H69 5.78 4.40 15.34; H70 6.05 1.58 14.87"}, "run_times": ["search for the lowest product with the learned potential PET-MAD and D3(BJ), 2 runs (70 atoms): 122 to 157 s each on 16 vCPUs (AMD EPYC).", "first guesses at the step's saddles with the learned potential PET-MAD and D3(BJ), 2 runs (70 atoms): 173 to 405 s each on 16 vCPUs (AMD EPYC, Intel Xeon).", "relaxations with a learned potential, and not DFT, 2 runs (64 to 70 atoms): 2 to 35 s each on one shared H100.", "checks of the proposed structures with the learned potential PET-MAD and D3(BJ), 3 runs (70 atoms): 15 to 82 s each on 8 vCPUs (AMD EPYC, Intel Xeon).", "r²SCAN+rVV10 relaxation in our DFT code, with the learned potential PET-MAD choosing the steps, 9 runs (64 to 70 atoms): 151 to 290 s each on 16 vCPUs (AMD EPYC, AMD EPYC 9755, Intel Xeon, Intel Xeon 6975P-C).", "r²SCAN+rVV10 single point in our DFT code, with a search for lower electronic states, 12 runs (64 to 70 atoms): 453 to 1,785 s each on 16 vCPUs (AMD EPYC, AMD EPYC 9755, Intel Xeon).", "r²SCAN+rVV10 relaxation of a molecule in our DFT code, with the learned potential PET-MAD choosing the steps, 2 runs (6 atoms): 16 to 39 s each on 8 vCPUs (AMD EPYC, AMD EPYC 9755).", "r²SCAN+rVV10 single point of a molecule in our DFT code, with a search for lower electronic states, 2 runs (6 atoms): 18 to 39 s each on 8 vCPUs (AMD EPYC, AMD EPYC 9755).", "search for the step's paths with the learned potential PET-MAD and D3(BJ) (70 atoms): 2,066 s on 16 vCPUs (AMD EPYC).", "searches for saddles and their ends with a learned potential, and not DFT, 3 runs (70 atoms): 5 to 213 s each on one shared H100.", "turning groups about their bonds, with no energies: 2 s on 4 vCPUs (AMD EPYC).", "r²SCAN+rVV10 search for saddles and their ends in our DFT code, with the learned potential PET-MAD choosing the steps (70 atoms): 3,392 s on 16 vCPUs (AMD EPYC).", "rev-vdW-DF2 single point of a molecule in our DFT code, with a search for lower electronic states (6 atoms): 13 s on 8 vCPUs (AMD EPYC).", "RPBE single point of a molecule in our DFT code, with a search for lower electronic states (6 atoms): 7 s on 8 vCPUs (AMD EPYC).", "rev-vdW-DF2 single point in our DFT code, with a search for lower electronic states (70 atoms): 310 s on 16 vCPUs (AMD EPYC).", "RPBE single point in our DFT code, with a search for lower electronic states (70 atoms): 250 s on 16 vCPUs (AMD EPYC).", "rev-vdW-DF2 single points on 3 structures in our DFT code, with a search for lower electronic states (70 atoms): 1,082 s on 16 vCPUs (Intel Xeon).", "RPBE single points on 3 structures in our DFT code, with a search for lower electronic states (70 atoms): 828 s on 16 vCPUs (AMD EPYC).", "r²SCAN+rVV10 force constants by finite differences in our DFT code, 4 runs (64 to 70 atoms): 720 to 3,437 s each on 16 vCPUs (AMD EPYC).", "r²SCAN+rVV10 force constants by finite differences in our DFT code (6 atoms): 66 s on 8 vCPUs (AMD EPYC)."]}